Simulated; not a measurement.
{"formula": "Sm3BeCrS7", "space_group": "P6_3", "property": "Bader charges", "method": {"name": "r²SCAN, with Bader's analysis of the density", "program": "our DFT code", "known_error": "In our tests on ten compounds of lanthanides with 4f in the core, our DFT code's charge on the lanthanide was 0.03 to 0.08 e higher than VASP's, and no other element's differed by more."}, "notes": ["Sites are numbered by element in the order of the structure's list, and are given only where an element's atoms differ by 0.05 e or more.", "A Bader charge is not an oxidation state: in a salt it's usually smaller, and in an alloy it also counts how the atoms share the space.", "Our own script averages the atoms' charges, and gives any maximum of the density on a bond between two like atoms of a non-metal or metalloid to those atoms.", "The remaining notes are on the crystal's structure and ground state.", "Sm is calculated as trivalent, with its 4f electrons held in the core, so their moment and levels are left out. Its PAW file is pslibrary's, regenerated with an added f projector that was set by agreement with VASP.", "Sm's empty 4f level may really lie below the conduction band, and narrow the gap.", "r²SCAN can choose the wrong magnetic order, or give one to a crystal that really has none."], "caution": "The crystal's structure or ground state is in some doubt; see the notes after the results.", "values": {"mean_charges_e": {"Sm": 1.97, "Be": 1.68, "Cr": 1.36, "S": -1.28}, "charges_of_unlike_sites_e": {"S1": -1.36, "S2": -1.17, "S3": -1.36}, "mean_basin_volumes_Å3": {"Sm": 17.7, "Be": 2.0, "Cr": 9.5, "S": 26.4}}, "structure": {"cell": {"a": 9.753, "c": 6.05}, "sites": [["Sm", "6c", 0.1538, 0.3934, 0], ["Be", "2b", "1/3", "2/3", 0.413], ["Cr", "2a", 0, 0, 0.322], ["S", "2b", "1/3", "2/3", 0.7608], ["S", "6c", 0.0906, 0.223, 0.5779], ["S", "6c", 0.1032, 0.58, 0.2832]], "relaxed_in": "r²SCAN", "starting_structure": "a calculated one from the Materials Project"}, "ground_state": {"method": "r²SCAN", "program": "our DFT code", "energy_above_hull_meV_per_atom": 34, "magnetic_order_without_4f_moments": "antiferromagnetic"}, "notes_on_the_results": {"notes": ["The remaining notes are on the crystal's structure and ground state.", "Without a U, the gap in r²SCAN of a compound with moments on an open d shell can be several times too narrow."]}, "run_times": {"this_property": ["Our DFT code, r²SCAN single point with Bader charges (24 atoms, 96 k-points, spin-polarised): 46 s on 16 vCPUs (AMD EPYC)."]}}